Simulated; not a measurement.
{"formula": "Sc5Ni4Ir", "space_group": "P4/mmm", "property": "electric field gradients and quadrupole couplings", "method": {"name": "r²SCAN", "program": "our DFT code", "known_error": "These runs use's own PAW data, which differ from the ground state's."}, "notes": ["The gradients are for atoms at rest. Vzz is the tensor's principal value of largest size. A coupling is the size of eQVzz/h, for the isotope's tabulated quadrupole moment Q (Stone, IAEA, INDC(NDS)-0833, 2021). A site's number counts its element's sites in the structure's order.", "Spin–orbit coupling is left out, which can move the gradients at and beside Ir. In our tests it moved some heavy elements' by next to nothing, and Bi's in Bi₂Se₃ by over half."], "structure": {"cell": {"a": 3.152, "c": 15.897}, "sites": [["Sc", "1a", 0, 0, 0], ["Sc", "2g", 0, 0, 0.198], ["Sc", "2g", 0, 0, 0.3964], ["Ni", "2h", 0.5, 0.5, 0.099], ["Ni", "2h", 0.5, 0.5, 0.2967], ["Ir", "1d", 0.5, 0.5, 0.5]], "relaxed_in": "r²SCAN", "starting_structure": "a calculated one from the Alexandria database"}, "values": {"sites": {"Sc1": {"Vzz_1e21_V_per_m2": -0.05, "asymmetry": 0.0, "isotope": "45Sc", "quadrupole_coupling_size_MHz": 0.274, "highest_NQR_line_MHz": 0.059}, "Sc2": {"Vzz_1e21_V_per_m2": -0.06, "asymmetry": 0.0, "isotope": "45Sc", "quadrupole_coupling_size_MHz": 0.325, "highest_NQR_line_MHz": 0.07}, "Sc3": {"Vzz_1e21_V_per_m2": -0.33, "asymmetry": 0.0, "isotope": "45Sc", "quadrupole_coupling_size_MHz": 1.76, "highest_NQR_line_MHz": 0.378}, "Ni1": {"Vzz_1e21_V_per_m2": -0.08, "asymmetry": 0.0, "isotope": "61Ni", "quadrupole_coupling_size_MHz": 0.311, "highest_NQR_line_MHz": 0.156}, "Ni2": {"Vzz_1e21_V_per_m2": 0.05, "asymmetry": 0.0, "isotope": "61Ni", "quadrupole_coupling_size_MHz": 0.209, "highest_NQR_line_MHz": 0.104}, "Ir": {"Vzz_1e21_V_per_m2": 5.19, "asymmetry": 0.0, "Vzz_axis": "along c", "isotope": "191Ir", "quadrupole_coupling_size_MHz": 102, "highest_NQR_line_MHz": 51.2}}}, "ground_state": {"method": "r²SCAN", "program": "our DFT code", "energy_above_hull_meV_per_atom": 11, "magnetic_order": "none"}, "notes_on_the_results": {"notes": ["By Löwdin's projections in our DFT code, Ir's d orbitals hold 8.12 electrons, and dxy + dx²−y² − (dxz + dyz)/2 − dz² is −0.06, with z along the axis of Vzz. These counts move charge from anions to cations, so they compare only between sites with like neighbours, and to about 0.03 electron. A positive imbalance makes Vzz more positive, but uneven p orbitals, which aren't counted, often outweigh it.", "The gradient at Ir is less sure than the known error says.", "The gradient at Ni1 and Ni2 is less sure than the known error says. In our repeats of gradients over 0.3 × 10²¹ V/m² that passed our other checks, our DFT code's and VASP's sizes differed by over a quarter at 17 of 48 sites of Ni, against 4% of the sites of most other elements.", "At Sc1, Sc2, Sc3, Ni1 and Ni2, a coarser mesh of k-points may change the gradient by up to a quarter, or by 0.04 × 10²¹ V/m² where it is small."]}, "run_times": {"this_property": ["Our DFT code, r²SCAN single point with electric field gradients (10 atoms, 2,592 k-points): 2.5 min on 4 vCPUs (Intel Xeon).", "Our DFT code, r²SCAN single point with electric field gradients on a coarser k-mesh as a check (10 atoms, 1,176 k-points): 1.9 min on 4 vCPUs (Intel Xeon).", "Our DFT code, r²SCAN single point (10 atoms, 576 k-points): 33 s on 4 vCPUs (AMD EPYC).", "Together these used 20 vCPU-minutes."]}}